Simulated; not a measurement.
{"formula": "Mg2SeS", "space_group": "P3m1", "property": "point defect", "of": {"defect": "Cl on S's site"}, "method": {"name": "r²SCAN supercell at one k-point, searched from several starting structures in PBEsol, corrected for its size, and set against HSE06's band edges", "program": "VASP 6.6.1, with our DFT code for the band edges and the permittivity, and pydefect 0.10.1 for the correction"}, "notes": ["Charges from +1 to −1 were calculated, in a supercell of 48 atoms whose images lie 10.6 Å apart. There, at one mean-value k-point, away from Γ, VASP relaxed twelve defect structures with PBEsol, and then, with r²SCAN, the best at each charge that the defect held. A relaxation stops, often at its first step in the second functional, once it is predicted to gain under 4 meV more in the first or 8 meV in the second, and that gain is counted. One that runs out of steps may have up to 50 meV left. The size correction (after Kumagai and Oba) uses a static permittivity of 6.4 to 7.0 by axis.", "Aligned by the mean electrostatic potential, HSE06's valence-band top lies 0.37 eV below r²SCAN's, and its conduction-band bottom 0.04 eV below r²SCAN's, whose gap is 3.52 eV with the supercell's settings. Unless it is said below, a deep level stays put while those edges move, so its depth changes by that edge's shift.", "The remaining notes are on the crystal's structure and ground state.", "The gap in r²SCAN is typically 20 to 30% too narrow, by our tests."], "caution": "Some of these results are doubtful; see the notes after them.", "values": {"host_band_gap_eV": 3.86, "stable_charges": [1, 0], "further_charges_may_be_stable": true, "transition_levels": [{"charges": "+1/0", "above_valence_band_eV": null, "below_conduction_band_eV": null}], "formation_energy_with_fermi_level_at_valence_band_top_eV": {"+1": -2.14, "0": null, "-1": 5.72}, "formation_energy_with_fermi_level_in_mid_gap_eV": -0.22, "growth_for_these_energies": {"favours_the_defect": "most", "chemical_potentials_from_elements_at_0_K_eV": {"Cl": -3.25, "S": -3.35}, "in_equilibrium_with": ["the phases into which the crystal would decompose, in its place", "elemental Mg", "solid MgS from the Materials Project", "solid MgCl₂ from the Materials Project"]}}, "structure": {"cell": {"a": 4.123, "c": 6.64}, "sites": [["Mg", "1a", 0, 0, 0], ["Mg", "1b", "1/3", "2/3", 0.4769], ["Se", "1a", 0, 0, 0.6111], ["S", "1b", "1/3", "2/3", 0.1073]], "relaxed_in": "r²SCAN", "starting_structure": "a calculated one from the Open Quantum Materials Database"}, "ground_state": {"method": "r²SCAN", "program": "our DFT code", "energy_above_hull_meV_per_atom": 21, "magnetic_order": "none"}, "notes_on_the_results": {"notes": ["The level (+1/0) isn't settled: at a charge of 0, the search for a trapped electron found only one that has at most a quarter of its orbital on any one atom, and whose depth this method can't give. Such a carrier can still be a small polaron that one atom shares with its neighbours. By r²SCAN or r²SCAN+rVV10, with the self-interaction taken out, most that we examined had over two thirds of their orbital on seven atoms. It isn't known whether the defect can turn negative.", "At a charge of +1, it has 4 Mg at 2.64 to 2.73 Å, where S had 4 Mg at 2.45 to 2.48 Å.", "At a charge of −1 it or the atoms near it can rearrange, but the best such structure that was found misses being stable by 0.23 eV where it comes nearest: it has 3 Mg at 2.40 to 2.74 Å, where S had 4 Mg at 2.45 to 2.48 Å (of which 1 Mg is now 3.66 Å away), and lies 1.4 Å off the site.", "These energies put the crystal 21 meV per atom above its competing phases of other formulas, which is within the functional's error, so it is taken as level with them, which narrows the chemical potentials' range or fixes them.", "These further numbers aren't settled. A state at a charge of 0 isn't counted, since a carrier might trap itself more deeply. If it is counted, then by r²SCAN's own states, at +1, 0 and −1, (+1/0) lies 0.26 eV inside the conduction band. A carrier in a wide orbital is counted from its band edge there, and moves with it from r²SCAN to HSE06. The energy of an electron in a wide orbital depends on the cell. At its one k-point, the perfect crystal's lowest empty level lies 0.75 eV above the conduction-band bottom. At a charge of 0 the search for a trapped electron found one that is bound by 0.37 eV, but only 22% of it lies on its leading atom. The distortion that traps the electron costs 1.56 eV, so that its light would peak at 1.92 eV.", "These numbers aren't settled, and are only for information. With the Fermi level at the valence-band top, the formation energy came out at 1.63 eV or less at a charge of 0. A bound isn't a run's energy, but that of the next charge with a weakly bound carrier added.", "Cl₂ is taken as no richer than at 1000 K and 1 bar, and all else is at 0 K. With the Fermi level less than 2.14 eV above the valence-band top its energy is below zero, so it would form until it had pushed the Fermi level back.", "Only the nearest neighbours are listed, so longer bonds may be left out. HSE06 often makes so wide a gap too narrow, by a few tenths of an eV or, in the widest, by over 2 eV, so levels may lie further from one edge or both than is given, and one just inside the true gap may be missed. The edges' error also passes into the formation energies of charged states, and of those with a shallow or localised carrier."], "on_the_method": {"known_error": "Twenty donors' levels were 0.15 eV from measured ones on average, but the seven deeper than 0.1 eV were 0.4 off and the worst 1.4; formation energies were 0.5 eV off for Schottky and Frenkel pairs, nearly all in halides, and a like calculation of neutral oxygen vacancies was 0.8 eV off."}}, "run_times": {"this_property": ["Our DFT code, r²SCAN single point (4 atoms, 144 k-points): 3 s on 4 vCPUs (AMD EPYC).", "Our DFT code, HSE06 single point with band energies (4 atoms, 75 k-points, bands at 1 k-point): 10 s on 16 vCPUs (AMD EPYC).", "Our DFT code, r²SCAN single point with band energies (4 atoms, 240 k-points, bands at 4 k-points): 6 s on 4 vCPUs (AMD EPYC).", "Our DFT code, r²SCAN DFPT Γ-point phonons, permittivity and Born charges with their ground state (4 atoms, 144 k-points, further k-points of its own for the field's response): 18 s on 4 vCPUs (AMD EPYC).", "pydefect, finite-size charge corrections, 15 runs: 2 to 3 s each on 4 vCPUs (AMD EPYC), summing to 37 s.", "Its runs, timed or not, include those on the perfect crystal, and any on an element, but not those behind its hull of competing phases."]}}